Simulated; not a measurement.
{"formula": "AlN", "space_group": "F-43m", "property": "the electronic and static permittivities, Born charges and optical vibrations at Γ", "method": {"name": "the dielectric response, starting from the crystal as relaxed in r²SCAN", "program": "our DFT code", "run_in": "r²SCAN", "as_run": ["Our DFT code calculated the response to a field and the vibrations at Γ by perturbation theory in r²SCAN, for the relaxed crystal."], "by_quantity": ["birefringence: r²SCAN, of the electrons alone, at long wavelengths; in size", "refractive index: r²SCAN, of the electrons alone, at long wavelengths"], "in_general": "Perturbation theory gives the electronic permittivity and, except in most magnets, the Born charges. Where it can't take the ground state's functional, another stands in. Harmonic vibrations give the ions' part. Against measurements, r²SCAN's electronic permittivity was typically 5% off (HSE06's 2%), at worst 31% high or 66% low, and the top frequency 3%. Across 120 crystals, r²SCAN's static permittivity was typically 4% off below 20, and 21% above. Our DFT code gives the electrons' response and force constants. A repeat uses VASP. Our own scripts take slopes where runs give only forces or Berry phases, impose symmetry and sum rules, find the modes, and apply Gonze and Lee's formulas."}, "notes": ["Our DFT code calculated the response to a field and the vibrations at Γ by perturbation theory in r²SCAN, for the relaxed crystal."], "structure": {"cell": {"a": 4.37}, "sites": [["Al", "4a", 0, 0, 0], ["N", "4c", 0.25, 0.25, 0.25]], "relaxed_in": "r²SCAN", "starting_structure": "a calculated one from the Materials Cloud three-dimensional crystals database, as copied in the data set Massive Atomic Diversity"}, "values": {"electronic_permittivity": 4.26, "static_permittivity": 8.0, "refractive_index": 2.063, "birefringence": 0, "lowest_optical_vibration_at_Γ_in_cm⁻¹": 664, "highest_vibration_at_Γ_without_the_longitudinal_shift_in_cm⁻¹": 664, "highest_vibration_at_Γ_with_the_longitudinal_shift_in_cm⁻¹": 911}, "notes_on_the_results": {"notes": ["Electronic permittivity ε∞, with the ions held: 4.26. Well below the gap and above the vibrations, the mean gives a refractive index of 2.063.", "Born charges in e, as means over directions: Al +2.54, N −2.54.", "Static permittivity, with the ions free and the cell held: 8.02. The ions' part comes from the vibration at 664 cm⁻¹, whose kinetic energy is 66% N and 34% Al.", "Optical vibrations at Γ, without the longitudinal shift, in cm⁻¹: 664* (×3). Those marked * are infrared-active. With the field that a long polar wave brings, the highest frequency in any direction is 911 cm⁻¹."]}, "run_times": {"this_calculation": ["Our DFT code, r²SCAN DFPT Γ-point phonons, permittivity and Born charges with their ground state (2 atoms, 432 k-points, 576-point k-mesh for the field's response in a reduced basis, 1,568-point k-mesh for the sum of the electric susceptibility): 17 s on 4 vCPUs (Intel Xeon)."]}}